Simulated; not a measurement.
{"formula": "Pt12GaSn3", "space_group": "P4/mmm", "property": "relaxed structure and formation energy", "method": {"name": "r²SCAN", "program": "our DFT code", "known_error": "On alloys and other crystals with few anions or none in our tests, it missed measured formation enthalpies by 0.05 eV per atom and volumes by 1.5% on average. Its competing phases and elements may have used any of our builds. Put on one zero, their energies agreed within 0.13 meV per atom in nine of ten, but about one magnetic run in fifty ended in another state."}, "notes": ["A learned potential took the relaxation's first steps, and DFT finished it. No distortion of lower symmetry was looked for, except any that an order of spins or orbitals brings, so the crystal may be unstable against one.", "The values with spin–orbit coupling rest on a further run, with no atom moved. All the others leave it out. In our tests on six compounds, our DFT code and VASP differed by 0.01 eV per atom on average in the coupling's effect on the formation energy.", "The hull is built from a list of measured and predicted phases of these elements, in the same method. Most of those were relaxed by a learned potential and then loosely by DFT, which in a few left the potential's cell as it was.", "In our tests the cohesive energies of 22 transition metals missed by 0.4 eV per atom on average, and a compound carries its elements' errors in proportion.", "The states at the Fermi level are averaged over about 0.1 eV.", "A label such as Pt1 counts that element's sites, in the structure's order.", "The formation energy is relative to fcc Pt, α-Ga and grey Sn.", "Our list of phases has no other structure of this formula, so none was compared.", "r²SCAN puts grey tin, the reference for Sn, about 0.1 eV per atom too far below white tin, the metal (against the real difference in Mehl et al., arXiv:2010.07168). So a metal's formation energy can be about 0.1 eV too high for each Sn atom, as our fit to measured intermetallics also finds, with a wide scatter. That changes its energy above the hull only where elemental Sn is a competing phase."], "structure": {"cell": {"a": 3.999, "c": 15.964}, "sites": [["Pt", "1a", 0, 0, 0], ["Pt", "1b", 0, 0, 0.5], ["Pt", "2g", 0, 0, 0.2468], ["Pt", "4i", 0, 0.5, 0.1187], ["Pt", "4i", 0, 0.5, 0.373], ["Ga", "1c", 0.5, 0.5, 0], ["Sn", "1d", 0.5, 0.5, 0.5], ["Sn", "2h", 0.5, 0.5, 0.2442]], "relaxed_in": "r²SCAN", "before_relaxation": {"source": "a calculated one from the Alexandria database", "space_group": "P4/mmm", "cell": {"a": 4.034, "c": 16.111}, "sites": [["Pt", "1a", 0, 0, 0], ["Pt", "1b", 0, 0, 0.5], ["Pt", "2g", 0, 0, 0.2469], ["Pt", "4i", 0, 0.5, 0.1187], ["Pt", "4i", 0, 0.5, 0.3731], ["Ga", "1c", 0.5, 0.5, 0], ["Sn", "1d", 0.5, 0.5, 0.5], ["Sn", "2h", 0.5, 0.5, 0.2443]]}}, "values": {"formation_energy_eV_per_atom": -0.415, "energy_above_hull_meV_per_atom": 0, "cohesive_energy_eV_per_atom": 5.46, "band_gap_eV": 0.0, "states_at_fermi_level_per_eV_per_atom": 0.35, "unenhanced_sommerfeld_coefficient_mJ_per_K2_per_mol_of_atoms": 0.82, "density_g_per_cm3": 17.99, "volume_Å3_per_atom": 15.96, "magnetic_order": "none", "formation_energy_with_spin_orbit_eV_per_atom": -0.376, "band_gap_with_spin_orbit_eV": 0.0, "states_at_fermi_level_with_spin_orbit_per_eV_per_atom": 0.43, "dimensions_of_bonding": 3, "is_polar": false, "nearest_neighbours_Å": {"Pt–Ga": 2.75, "Pt–Pt": 2.75, "Pt–Sn": 2.83}, "neighbours": {"Pt1": "8 Pt at 2.75 Å and 4 Ga at 2.83 Å [cuboctahedron]", "Pt2 and Pt3": "4 Sn at 2.83 Å and 8 Pt at 2.84 to 2.86 Å [cuboctahedron]", "Pt4": "8 Pt (2 at 2.75, 4 at 2.83 and 2 at 2.86 Å), 2 Ga at 2.75 Å and 2 Sn at 2.83 Å [cuboctahedron]", "Pt5": "8 Pt (4 at 2.83, 2 at 2.84 and 2 at 2.85 Å) and 4 Sn (2 at 2.85 and 2 at 2.87 Å) [cuboctahedron]", "Ga": "12 Pt (8 at 2.75 and 4 at 2.83 Å) [cuboctahedron]", "Sn1 and Sn2": "12 Pt at 2.83 to 2.87 Å [cuboctahedron]"}, "shortest_distances_of_other_pairs_Å": {"Ga–Sn": 3.9, "Ga–Ga": 4.0, "Sn–Sn": 4.0}, "lowest_mixture_of_other_formulas": [{"formula": "Pt9GaSn2", "space_group": "P4/mmm", "share_of_atoms": 0.75, "formation_energy_eV_per_atom": -0.422, "structure_is_from": "Alexandria"}, {"formula": "Pt3Sn", "space_group": "Pm-3m", "share_of_atoms": 0.25, "formation_energy_eV_per_atom": -0.393, "structure_is_from": "the Materials Project"}], "energy_above_that_mixture_meV_per_atom": 0}, "notes_on_the_results": {"notes": ["The relaxed crystal is itself among the listed phases, one from Alexandria.", "No lower state came from starting with parallel or opposed spins."]}, "run_times": {"relaxation_and_ground_state": ["The learned potential PET-MAD, first guess at the structure, which DFT may not use (16 atoms): 23 s on 4 vCPUs (AMD EPYC).", "Our DFT code, r²SCAN single point, 3 runs (16 atoms): from 17 s (196 k-points, light settings) to 22 s (243 k-points, light settings) on 4 vCPUs (Intel Xeon), summing to 58 s.", "Our DFT code, r²SCAN single point, 9 runs: from 10 s (16 atoms, 243 k-points, spin-polarised, light settings) to 85 s (32 atoms, 98 k-points, spin-polarised, light settings) on 16 vCPUs, summing to 4.0 min.", "Our DFT code, r²SCAN relaxation (16 atoms, 196 k-points, 5 steps): 16 s on 16 vCPUs (Intel Xeon).", "Our DFT code, r²SCAN single point with band energies (16 atoms, 196 k-points, bands at 111 k-points): 21 s on 16 vCPUs (Intel Xeon).", "Our DFT code, r²SCAN single point with density of states (16 atoms, 98 k-points, 784-point k-mesh for the density of states): 12 s on 16 vCPUs (AMD EPYC).", "Our DFT code, r²SCAN+SOC single point with density of states (16 atoms, 98 k-points, 784-point k-mesh for the density of states): 39 s on 16 vCPUs (AMD EPYC).", "Together these used 94 vCPU-minutes."]}}